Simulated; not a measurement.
{"formula": "PrB4", "space_group": "P4/mbm", "property": "orbital make-up of the electronic states", "method": {"name": "r²SCAN, with Löwdin's projections of the states", "program": "our DFT code", "known_error": "In our tests on 61 crystals, our DFT code and VASP agreed within 0.05 eV on a centre and 1 point on a share nine times in ten, but another choice of orbitals often changes a share by 10 to 60% of itself, and typically moves a centre by 0.1 eV, or by 0.3 for an early metal's d and 0.7 for a metal's p."}, "notes": ["Our DFT code projects the states on free atoms' orbitals, made orthogonal by Löwdin's method, and our own script averages over energy, so counts and shares are approximate.", "A shell's centre is the mean energy of the middle 80% of its filled states, over all its element's atoms, and its marks are the means around their 10% and 90% points. Its count includes its share of the bonds, so a formally empty shell has one too.", "Energies are from the Fermi level, and states are counted down to −17 eV. A shell may have gaps between its marks, so its centre is a mean and needn't be a level. Weight in a distant band can pull a mark far out, and the centre too.", "Densities of states are of both spins, and are converged to about 5%, except beside narrow peaks and in dips. Those at the Fermi level are averaged over about 0.1 eV, so beside a steep edge they take in its tail.", "The rest of the states lies in shells that aren't named, such as most elements' outer s, or in no orbital, as between the atoms. Most metals' empty p shells aren't projected on, so their neighbours' counts and shares take in part of that weight.", "The d shell of Pr is wide enough to take in part of the neighbours' states, so its weight in the filled states and at the Fermi level can be too high.", "The remaining notes are on the crystal's structure and ground state.", "Pr is calculated as trivalent, with its 4f electrons held in the core, so their moment and levels are left out. Its PAW file is pslibrary's, regenerated with an added f projector that was set by agreement with VASP."], "structure": {"cell": {"a": 7.276, "c": 4.148}, "sites": [["Pr", "4g", 0.1823, 0.6823, 0], ["B", "4e", 0, 0, 0.2057], ["B", "4h", 0.4114, 0.9114, 0.5], ["B", "8j", 0.0388, 0.1732, 0.5]], "relaxed_in": "r²SCAN", "starting_structure": "a calculated one from the Materials Project"}, "values": {"filled_shells": {"Pr 5d": {"electrons_per_atom": 2.0, "centre_eV": -3.77, "lower_mark_eV": -9.3, "upper_mark_eV": -0.6}, "B 2p": {"electrons_per_atom": 2.4, "centre_eV": -4.84, "lower_mark_eV": -10.4, "upper_mark_eV": -1.7}}, "states_at_the_fermi_level_per_eV_per_atom": 0.091, "mean_states_per_eV_per_atom_in_ranges_from_the_fermi_level": {"−1.5 to 0 eV": 0.16, "−0.3 to 0 eV": 0.1, "0 to 0.3 eV": 0.08, "0 to 1.5 eV": 0.13}, "shares_at_the_fermi_level_percent": {"B 2p": 48, "Pr 5d": 47, "the rest": 5}, "states_at_the_fermi_level_per_eV_per_atom_of_its_element": {"Pr 5d": 0.21, "B 2p": 0.054}}, "ground_state": {"method": "r²SCAN", "program": "our DFT code", "energy_above_hull_meV_per_atom": 0, "magnetic_order_without_4f_moments": "none"}, "notes_on_the_results": {"notes": ["Within 1.5 eV of the Fermi level the density of states, per eV and atom and averaged over about 0.1 eV, is highest (0.31) at the lower end of that range. Within 1.5 eV of the Fermi level it is lowest (0.075) at +0.10 eV."]}, "run_times": {"this_property": ["Our DFT code, r²SCAN single point with density of states (20 atoms, 225 k-points, 1,296-point k-mesh for the density of states): 14 s on 16 vCPUs (AMD EPYC)."]}}